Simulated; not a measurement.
{"formula": "Sr2TbAlSe5", "space_group": "Cmc2_1", "property": "point defect", "of": {"defect": "F on Se's site", "site": ["Se", "4a", 0, 0.4975, 0.9148]}, "method": {"name": "r²SCAN+rVV10 supercell at one k-point, searched from several starting structures in PBEsol, corrected for its size, and set against HSE06's band edges", "program": "VASP 6.6.1, with our DFT code for the band edges and the permittivity, and pydefect 0.10.1 for the correction"}, "notes": ["Charges from +1 to −1 were calculated, in a supercell of 54 atoms whose images lie 11.0 Å apart. There, at one mean-value k-point, away from Γ, VASP relaxed twelve defect structures with PBEsol, and then, with r²SCAN+rVV10, the best at each charge that the defect held. A relaxation stops, often at its first step in the second functional, once it is predicted to gain under 4 meV more in the first or 8 meV in the second, and that gain is counted. One that runs out of steps may have up to 50 meV left. The size correction (after Kumagai and Oba) uses a static permittivity of 12.5 to 13.1 by axis. Of three sites it is on the one that is lowest at a charge of +1, by 0.36 and 0.72 eV in PBEsol. Its other charges were started only there, and on another site its levels may differ. Of the five sites that Se has, only three were calculated.", "The remaining notes are on the crystal's structure and ground state.", "Tb is calculated as trivalent, with its 4f electrons held in the core, so their moment and levels are left out. Its PAW file is pslibrary's, regenerated with an added f projector that was set by agreement with VASP.", "The gap in r²SCAN+rVV10 is usually too narrow, but the 4f levels that are left out, above all Pr's and Tb's, can really lie inside a wide gap, and make the real one narrower still."], "caution": "Some of these results are doubtful; see the notes after them.", "values": {"host_band_gap_eV": 2.46, "stable_charges": [1, 0], "transition_levels": [{"charges": "+1/0", "above_valence_band_eV": 2.42, "below_conduction_band_eV": 0.04, "kind": "shallow donor"}], "formation_energy_with_fermi_level_at_valence_band_top_eV": {"+1": -0.79, "0": 1.63, "-1": 4.29}, "formation_energy_with_fermi_level_in_mid_gap_eV": 0.44, "growth_for_these_energies": {"favours_the_defect": "most", "chemical_potentials_from_elements_at_0_K_eV": {"F": -5.21, "Se": -1.83}, "in_equilibrium_with": ["the phases into which the crystal would decompose, in its place", "elemental Al", "solid SrSe from the Materials Project", "solid SrAl₂Se₄ from the Materials Project", "solid AlF₃ from the Materials Project"]}}, "structure": {"cell": {"a": 4.088, "b": 18.367, "c": 12.823}, "sites": [["Sr", "4a", 0, 0.1168, 0], ["Sr", "4a", 0, 0.1248, 0.3561], ["Tb", "4a", 0, 0.2064, 0.655], ["Al", "4a", 0, 0.4425, 0.2549], ["Se", "4a", 0, 0.0423, 0.6505], ["Se", "4a", 0, 0.2941, 0.0053], ["Se", "4a", 0, 0.3166, 0.3137], ["Se", "4a", 0, 0.356, 0.6761], ["Se", "4a", 0, 0.4975, 0.9148]], "relaxed_in": "r²SCAN+rVV10", "starting_structure": "a calculated one from the Alexandria database"}, "ground_state": {"method": "r²SCAN+rVV10", "program": "our DFT code", "energy_above_hull_meV_per_atom": 8, "magnetic_order_without_4f_moments": "none"}, "notes_on_the_results": {"notes": ["Aligned by the mean electrostatic potential, HSE06's valence-band top lies 0.30 eV below r²SCAN+rVV10's, and its conduction-band bottom 0.13 eV above r²SCAN+rVV10's, whose gap is 2.03 eV with the supercell's settings. The 4f electrons of Tb are held in the core, so any band edge, level or trapping that they would bring is left out. Unless it is said below, a deep level stays put while those edges move, so its depth changes by that edge's shift.", "The level (+1/0) is shallow: no deeper state of its electron was found by a search that began in PBEsol, and a hydrogen-like model with a calculated band mass of 0.44 free-electron masses binds it by roughly 0.037 eV. No negative state was found to be stable in the gap (though the crossing (+1/−1) lies only 0.08 eV inside the conduction band).", "At a charge of +1, it has 1 Al at 1.75 Å and 2 Sr at 2.76 to 2.81 Å, where Se had 1 Al at 2.33 Å and 4 Sr at 3.13 to 3.19 Å (of which 2 Sr are now 3.90 to 3.93 Å away), and lies 0.9 Å off the site.", "At a charge of −1 it or the atoms near it can rearrange, but the best such structure that was found misses being stable by 0.20 eV where it comes nearest: it has 1 Al at 1.87 Å and 2 Sr at 2.41 to 2.61 Å, where Se had 1 Al at 2.33 Å and 4 Sr at 3.13 to 3.19 Å (of which 2 Sr are now 3.91 to 4.14 Å away), and lies 1.2 Å off the site, and one Al atom has moved 0.8 Å towards the defect's site.", "The competing phases have Tb only as trivalent, so a real phase with another valence could raise the defect's least cost. These energies put the crystal 8 meV per atom above its competing phases of other formulas, which is within the functional's error, so it is taken as level with them, which narrows the chemical potentials' range or fixes them.", "F₂ is taken as no richer than at 1000 K and 1 bar, and all else is at 0 K. With the Fermi level less than 0.79 eV above the valence-band top its energy is below zero, so it would form until it had pushed the Fermi level back.", "Only the nearest neighbours are listed, so longer bonds may be left out. HSE06 often makes so wide a gap too narrow, by a few tenths of an eV or, in the widest, by over 2 eV, so levels may lie further from one edge or both than is given, and one just inside the true gap may be missed. The edges' error also passes into the formation energies of charged states, and of those with a shallow or localised carrier."], "on_the_method": {"known_error": "Twenty donors' levels were 0.15 eV from measured ones on average, but the seven deeper than 0.1 eV were 0.4 off and the worst 1.4; formation energies were 0.5 eV off for Schottky and Frenkel pairs, nearly all in halides, and a like calculation of neutral oxygen vacancies was 0.8 eV off."}}, "run_times": {"this_property": ["Our DFT code, r²SCAN single point, 2 runs (18 atoms): 32 s (20 k-points) and 84 s (80 k-points) on 4 vCPUs (Intel Xeon).", "Our DFT code, r²SCAN single point with band energies (18 atoms, 20 k-points, bands at 48 k-points): 29 s on 16 vCPUs (Intel Xeon).", "Our DFT code, r²SCAN single point with band energies, 2 runs (18 atoms): 26 s (20 k-points, bands at 9 k-points) and 61 s (81 k-points, bands at 4 k-points) on 4 vCPUs (Intel Xeon).", "Our DFT code, HSE06 single point (18 atoms, 20 k-points): 3.3 min on 16 vCPUs (Intel Xeon).", "Our DFT code, r²SCAN DFPT Γ-point phonons, permittivity and Born charges with their ground state (18 atoms, 40 k-points, 384-point k-mesh for the field's response in a reduced basis): 40 min on 16 vCPUs (Intel Xeon).", "pydefect, finite-size charge corrections, 11 runs: 2 to 3 s each on 4 vCPUs, summing to 29 s.", "Its runs, timed or not, include those on the perfect crystal, and any on an element, but not those behind its hull of competing phases."]}}